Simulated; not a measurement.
{"formula": "Cs3SbF6", "space_group": "R3", "property": "relaxed structure and formation energy", "method": {"name": "r²SCAN", "program": "dft", "known_error": "On oxides and halides in our tests, it missed measured formation enthalpies by 0.07 eV per atom and volumes by 1% on average. Its competing phases and elements may have used any of our builds. Put on one zero, their energies agreed within 0.13 meV per atom in nine of ten, but about one magnetic run in fifty ended in another state."}, "notes": ["A learned potential took the relaxation's first steps, and DFT finished it. No distortion of lower symmetry was looked for, except any that an order of spins or orbitals brings, so the crystal may be unstable against one.", "The values with spin–orbit coupling rest on a further run, with no atom moved. All the others leave it out.", "The hull is built from a list of measured and predicted phases of these elements, in the same method. Most of those were relaxed by a learned potential and then loosely by DFT, which in a few left the potential's cell as it was.", "A label such as Cs1 counts that element's sites, in the structure's order.", "The formation energy is relative to bcc Cs, rhombohedral Sb and F₂ molecules.", "The gap of a halide in r²SCAN is typically 25 to 35% too narrow, by our tests."], "structure": {"cell": {"a": 7.11, "c": 16.109}, "sites": [["Cs", "3a", 0, 0, 0], ["Cs", "3a", 0, 0, 0.2495], ["Cs", "3a", 0, 0, 0.4985], ["Sb", "3a", 0, 0, 0.7503], ["F", "9b", -0.0107, 0.3952, 0.4597], ["F", "9b", 0.1452, 0.7166, 0.3342]], "relaxed_in": "r²SCAN", "before_relaxation": {"source": "a calculated one from the Alexandria database", "space_group": "R3", "cell": {"a": 7.175, "c": 16.759}, "sites": [["Cs", "3a", 0, 0, 0], ["Cs", "3a", 0, 0, 0.2418], ["Cs", "3a", 0, 0, 0.4942], ["Sb", "3a", 0, 0, 0.7386], ["F", "9b", 0.0035, 0.407, 0.4585], ["F", "9b", 0.1371, 0.715, 0.3243]]}}, "values": {"formation_energy_eV_per_atom": -2.793, "energy_above_hull_meV_per_atom": 49, "cohesive_energy_eV_per_atom": 3.78, "band_gap_eV": 5.04, "gap_is_direct": false, "least_direct_gap_eV": 5.13, "density_g_per_cm3": 4.48, "volume_Å3_per_atom": 23.51, "magnetic_order": "none", "formation_energy_with_spin_orbit_eV_per_atom": -2.788, "band_gap_with_spin_orbit_eV": 4.97, "least_direct_gap_with_spin_orbit_eV": 5.07, "dimensions_of_bonding": 3, "is_polar": true, "nearest_neighbours_Å": {"Sb–F": 2.04, "Cs–F": 2.9}, "neighbours": {"Cs1": "6 F (3 at 2.93 and 3 at 3.12 Å)", "Cs2": "6 F (3 at 2.90 and 3 at 3.01 Å) [CsF₆ octahedron, angles 78 to 101°]", "Cs3": "6 F (3 at 2.92 and 3 at 3.13 Å) [3 more F at 3.77 Å]", "Sb": "6 F (3 at 2.04 and 3 at 2.34 Å)", "F1": "1 Sb at 2.34 Å and 3 Cs (1 at 2.90, 1 at 2.92 and 1 at 2.93 Å)", "F2": "1 Sb at 2.04 Å and 3 Cs (1 at 3.01, 1 at 3.12 and 1 at 3.13 Å)"}, "lowest_mixture_of_other_formulas": [{"formula": "Cs2SbF5", "space_group": "Cmcm", "share_of_atoms": 0.8, "formation_energy_eV_per_atom": -2.838, "structure_is_from": "the Materials Project"}, {"formula": "CsF", "space_group": "Fm-3m", "share_of_atoms": 0.2, "formation_energy_eV_per_atom": -2.856, "structure_is_from": "the Materials Project"}], "energy_above_that_mixture_meV_per_atom": 49}, "notes_on_the_results": {"notes": ["Estimates put some other structures of this formula higher. They rest partly on a stored DFT result in the DFT code's r²SCAN+rVV10, shifted by a fit to the scale of the DFT code's r²SCAN, and partly on a structure that a learned potential relaxed, and DFT didn't. The nearest are in space groups Fm-3m and R-3m, and are estimated to lie about 70 and 130 meV per atom higher.", "The relaxed crystal is itself among the listed phases, one from Alexandria.", "No moments survive from a start with parallel spins.", "The band gap is indirect, from the zone-boundary point k = (0, 0, 1.5) to a point near k = (0, 0.26, 0.65). The least direct gap lies at the zone-boundary point k = (0.5, 0, 0.5). Here k is in the reciprocal axes of the conventional cell."]}, "run_times": {"relaxation_and_ground_state": ["The learned potential PET-MAD, first guess at the structure, which DFT may not use (10 atoms): 12 s on 4 vCPUs (AMD EPYC).", "r²SCAN single point, 3 runs (10 atoms): from 6 s (3×3×3 k-mesh) to 22 s (162 k-points) on 4 vCPUs (Intel Xeon), summing to 46 s.", "r²SCAN relaxation (10 atoms, 50 k-points, 6 steps): 20 s on 4 vCPUs (Intel Xeon).", "r²SCAN single point with band energies, 3 runs (10 atoms, 50 k-points): from 12 s (bands at 41 k-points) to 21 s (bands at 27 k-points) on 4 vCPUs (Intel Xeon), summing to 48 s.", "r²SCAN+SOC single point with band energies (10 atoms, 3×3×3 k-mesh, bands at 9 k-points): 15 s on 16 vCPUs (Intel Xeon).", "Together these used 12 vCPU-minutes."]}}